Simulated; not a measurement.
{"formula": "ZrZn2", "space_group": "Fd-3m", "property": "sound speeds, the Debye temperature, and rough estimates of the thermal conductivity", "method": {"name": "Christoffel's equation for sound, starting from the crystal as relaxed in LDA", "program": "dft", "run_in": "LDA", "by_quantity": ["Debye temperature, longitudinal speed of sound, transverse speed of sound: LDA, from the elastic constants"], "in_general": "The elastic constants, from strained cells in the ground state's own method, give the speeds and the Debye temperature. Cahill's model gives the conductivity of a glass, and Slack's formula a rough one for the crystal, with no scattering calculated and the anharmonicity guessed from Poisson's ratio. In our test on 51 measured crystals, with r²SCAN's elastic constants, Slack's was typically off by a factor of 2.6, either way. The ground state's own program gives the stresses. Our own scripts fit the elastic constants to them, and apply the published formulas."}, "caution": "Some of these results are doubtful; see the notes after them.", "values": {"longitudinal_sound_speed_of_a_polycrystal_in_km/s": 5.17, "shear_sound_speed_of_a_polycrystal_in_km/s": 2.82, "Debye_mean_of_the_sound_speeds_in_km/s": 3.14, "highest_sound_speed_in_any_direction_in_km/s": 5.18, "lowest_sound_speed_in_any_direction_in_km/s": 2.79, "acoustic_impedance_of_a_polycrystal_in_MRayl": 40.9, "Debye_temperature_from_the_elastic_constants_in_K": 375, "least_lattice_thermal_conductivity_at_300_K_by_Cahill's_model_in_W/(m_K)": 0.87, "lattice_thermal_conductivity_at_300_K_by_Slack's_formula_in_W/(m_K)": null}, "structure": {"origin_choice": 2, "cell": {"a": 7.195}, "sites": [["Zr", "8a", 0.125, 0.125, 0.125], ["Zn", "16d", 0.5, 0.5, 0.5]], "relaxed_in": "LDA", "starting_structure": "a measured one from the Crystallography Open Database"}, "notes_on_the_results": {"notes": ["Sound, from the elastic constants by the DFT code's LDA: in a polycrystal 5.17 km/s lengthwise and 2.82 in shear, from a bulk modulus of 128 GPa, a shear modulus of 62.8 GPa and a density of 7.92 g/cm³. Its acoustic impedance is 40.9 MRayl.", "The three waves' speeds in km/s are 5.15, 2.83 and 2.83 along a. Over all directions they range from 2.79 to 5.18.", "Debye temperature: 375 K, from a mean speed of 3.14 km/s, which is over the single crystal's directions and weights the slowest waves most.", "Cahill's model gives 0.87 W/(m K) at 300 K for the conductivity that its lattice would have as a glass, which is roughly the least that it could have.", "In LDA it is a metal, whose electrons carry and scatter heat, so Slack's estimate is left out.", "The constants are rough, as a strained cell's electrons converged only loosely."], "on_the_method": {"caveats": ["The constants are rough, as a strained cell's electrons converged only loosely."]}}, "run_times": {"this_calculation": ["LDA relaxation in a fixed cell for the elastic constants, 3 runs (6 atoms, 13×13×13 k-mesh, spin-polarised): from 4 s (1 step) to 78 s (4 steps) on 16 vCPUs (AMD EPYC), summing to 2.0 min.", "LDA relaxation in a fixed cell for the elastic constants, with its SCF unconverged, 2 runs (6 atoms, 13×13×13 k-mesh, spin-polarised, 1 step): 2.7 to 4.6 min each on 16 vCPUs (Intel Xeon).", "Together these used 2.5 vCPU-hours."]}}